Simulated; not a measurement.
{"kind": "a ferroelectric domain wall's energy and its barrier to moving", "material": "Hf₀.₅Zr₀.₅O₂ (ordered, in planes that alternate along c)", "phase": "the polar orthorhombic phase (Pca2₁), with its long axis a, its polar and spacer layers of oxygen stacked along b, and its polar axis c. Its non-polar parent is taken as the cubic fluorite", "condition": "on its own relaxed lattice", "wall": "180° wall on (010), with the tetragonal pattern kept and the polar layers shifted by half a cell", "domains": "B is A under the operation (a,−b,−c) about a cation's site of the cubic fluorite. The tetragonal pattern is the oxygen columns' alternating shift along a.", "route": "As the wall moves, each oxygen stays within its own tetrahedron of cations.", "method": "Plane-wave PAW DFT at 0 K, with no applied field and no zero-point energy, in our DFT code, whose builds are named with the runs below. The main method is r²SCAN+rVV10, on whose forces the structures were relaxed. The periodic cell has 132 sites and two walls, and is 55 Å long. Its first two vectors are the single domain's, and its third was free. The two domains were joined at a plane and relaxed, from 1 start. The learned potential PET-MAD then relaxed 15 shaken or shifted copies of one wall, and DFT tried 1 of the other forms that it found. The step is a climbing elastic band of 7 images, on which one wall moves by 5.04 Å to its next like place, everywhere at once. PET-MAD relaxed 6 starting paths, and DFT 2 of them, with steps that the potential proposed. For those starts and steps, a rough term for long-range electric fields was added to the potential. All that was done again in r²SCAN and PBEsol, each from its own relaxed crystal. The values in LDA and HSE06 are single points on the main method's structures, stretched to each one's own lattice, which tend to agree better than separate relaxations would. Our DFT code's energies are on a 4×4×1 k-mesh through Γ, where the relaxations had it shifted, at a cutoff of 540 eV (510 in HSE06). Its search for lower electronic states was on for each of those points, which were closed shells, without spin. A real wall moves far more easily, by small nuclei and with the help of heat.", "numerical_checks": "In a few early wurtzites and PbTiO₃, VASP's wall energies and barriers on the same structures lay within 3% of these. In 19 walls a search three times as wide changed no energy by over 0.1%, and lowered no barrier by over 3.4 mJ/m² (7%). In short cells of 17 wurtzites and PbTiO₃ the RPA's wall energies lay 3 to 14% over r²SCAN's, and its barriers within 9%. In AgI, CuI and CuBr its energies were 25 to 290% higher, and its barriers up to 41%. In nine fluorites its energies lay within 3%, but for the Pbca wall's, which were about 10 mJ/m² (35 to 71%) lower, and its barriers were up to 54% higher. In longer cells GaN's values moved by under 1%, and the energy and barrier of PbTiO₃'s 90° wall by 1.5 and 11%.", "series": ["Domain walls in Hf₀.₅Zr₀.₅O₂ (ordered, in planes that alternate along c), on its own relaxed lattice, changing the wall", "The 180° wall on (010), with the tetragonal pattern kept and the polar layers shifted by half a cell, moving so that each oxygen stays within its own tetrahedron of cations, in bulk Hf₀.₅Zr₀.₅O₂ (ordered, in planes that alternate along c) that is strained across its polar axis, changing the biaxial strain", "The 180° wall on (010), with the tetragonal pattern kept and the polar layers shifted by half a cell, moving so that each oxygen stays within its own tetrahedron of cations, in crystals of the fluorite family on their own lattices, changing the crystal"], "lab_check": "No measured wall energy, barrier or binding energy was found for HfO₂ or ZrO₂, so these values are unchecked. Of the first twelve 180° walls calculated in Hf₀.₅Zr₀.₅O₂, the main method's lowest is the one that is locally Pbca, which is the one that has been imaged (PMC8814215). That is a weak test, since earlier calculations agree. A preprint's line scans find more La at two of HfO₂'s walls than in the domains (arXiv:2603.15041), and our mark, set beforehand, was that La paired with a vacancy binds by over 0.05 eV at more than half of the walls. It does so at four of the six that were calculated, one of them by only 0.07 eV, and the other two give no binding, since the vacancy hops. That too is weak, as it tests only a sign, and our rule for telling a hop was settled after those runs.", "wall_energy_mJ_per_m2": {"r²SCAN+rVV10": 338.9, "r²SCAN": 315.5, "PBEsol": 317.9, "LDA": 341.8, "HSE06": 301.6}, "barrier_to_one_step_mJ_per_m2": {"r²SCAN+rVV10": 94.2, "r²SCAN": 71.4, "PBEsol": 94.1, "LDA": 97.0, "HSE06": 87.5}, "agreement": "The methods agree on the sign of the wall's energy, and span 12% of the largest value. The methods agree on the sign of the barrier, and span 26% of the largest value.", "frame": "The wall lies in the xy plane, with the domain A above it and B below, and a step moves it upwards, so that B grows. From the non-polar parent, A's cations are shifted against its anions towards +x, and B's towards −x, and at a 90° wall both towards +z as well. A row is a line of atoms along x.", "in_r²SCAN+rVV10": {"single_domain": {"lattice_Å": {"a": 5.251, "b": 5.039, "c": 5.063}, "change_of_polarisation_as_the_wall_passes_by_Berry_phases_µC_per_cm2": 107.8}, "expansion_across_the_wall_pm": 8, "offset_of_A's_cation_lattice_from_B's_along_x_and_y_pm": [-4, 0], "rows_across_the_wall": {"columns": "element, height above the wall (Å), shift along x (Å) from the middle of its four cations in the cubic parent", "rows": ["O -8.8 0.558", "O -8.8 0.563", "O -6.3 0.008", "O -6.3 0.009", "O -3.8 0.455", "O -3.8 0.502", "O -1.3 0.045", "O -1.3 -0.049", "O 1.3 -0.045", "O 1.3 0.049", "O 3.8 -0.455", "O 3.8 -0.503", "O 6.3 -0.009", "O 6.3 -0.008", "O 8.8 -0.559", "O 8.8 -0.565"]}, "bonds_and_charges": {"about": "An ion's neighbours are the counter-ions within 1.27 times the mean of its three shortest bonds.", "in_a_domain": {"Hf": {"ions_by_number_of_neighbours": {"7": 2}, "shortest_mean_longest_bond_Å": [2.032, 2.144, 2.233], "least_and_most_Bader_charge": [2.73, 2.73]}, "Zr": {"ions_by_number_of_neighbours": {"7": 2}, "shortest_mean_longest_bond_Å": [2.031, 2.159, 2.246], "least_and_most_Bader_charge": [2.69, 2.69]}, "O": {"least_and_most_Bader_charge": [-1.36, -1.34]}}, "within_2.9_Å_of_the_wall": {"Hf": {"ions_by_number_of_neighbours": {"7": 2, "8": 1}, "shortest_mean_longest_bond_Å": [2.029, 2.179, 2.388], "least_and_most_Bader_charge": [2.73, 2.74]}, "Zr": {"ions_by_number_of_neighbours": {"7": 2, "8": 1}, "shortest_mean_longest_bond_Å": [2.027, 2.194, 2.403], "least_and_most_Bader_charge": [2.69, 2.7]}, "O": {"least_and_most_Bader_charge": [-1.37, -1.35]}}, "the_same_at_the_top_of_the_step": {"Hf": {"ions_by_number_of_neighbours": {"7": 2, "8": 1}, "shortest_mean_longest_bond_Å": [2.037, 2.195, 2.568], "least_and_most_Bader_charge": [2.73, 2.74]}, "Zr": {"ions_by_number_of_neighbours": {"8": 3}, "shortest_mean_longest_bond_Å": [2.034, 2.24, 2.618], "least_and_most_Bader_charge": [2.7, 2.7]}, "O": {"least_and_most_Bader_charge": [-1.37, -1.34]}}}, "step": {"wall's_area_in_the_cell_Å2": 26.6, "images'_energies_meV": [0, 36, 99, 143, 156, 143, 99, 36, 0], "share_of_the_step's_dipole_by_formal_charges": [0.0, 0.12, 0.25, 0.37, 0.5, 0.63, 0.76, 0.88, 1.0], "furthest_move": "O, by 0.78 Å", "order": "The cell's 4 moving rows go partly out of step.", "field_that_would_tilt_every_image_below_the_start_to_first_order_MV_per_cm": 4.4}}, "in_r²SCAN": {"lattice_Å": {"a": 5.266, "b": 5.051, "c": 5.078}, "change_of_polarisation_as_the_wall_passes_by_Berry_phases_µC_per_cm2": 103.7}, "in_PBEsol": {"lattice_Å": {"a": 5.242, "b": 5.034, "c": 5.056}, "change_of_polarisation_as_the_wall_passes_by_Berry_phases_µC_per_cm2": 108.8}, "band_edges": {"about": "On the k-mesh, with the potentials lined up in the middles of the domains.", "r²SCAN+rVV10": {"gap_of_a_single_domain_eV": 4.51, "gap_of_the_cell_with_walls_eV": 4.477, "shifts_of_its_valence_and_conduction_edges_eV": [0.04, 0.01]}, "HSE06": {"gap_of_a_single_domain_eV": 5.622, "gap_of_the_cell_with_walls_eV": 5.586, "shifts_of_its_valence_and_conduction_edges_eV": [0.05, 0.01]}}, "structure_in_r²SCAN+rVV10": {"about": "The atoms within 5.5 Å of the plane where the domains were joined, in Å.", "cell": [[5.063, 0.0, 0.0], [0.0, 5.251, 0.0], [0.0, 0.0, 55.59]], "atoms": ["Hf 0.017 0.150 -5.151", "Zr 2.551 2.473 -5.141", "O 1.765 0.720 -4.115", "O 4.301 1.839 -4.074", "O 1.810 3.331 -3.483", "O 4.350 4.482 -3.511", "Hf 0.069 2.753 -2.464", "Zr 2.611 -0.121 -2.476", "O 1.342 1.510 -1.323", "O 3.887 1.117 -1.308", "O 1.249 4.193 -1.213", "O 3.794 3.692 -1.204", "Hf 0.003 0.049 0.007", "Zr 2.534 2.572 0.007", "O 1.181 1.118 1.323", "O 3.725 1.511 1.337", "O 1.275 3.693 1.218", "O 3.821 4.194 1.227", "Hf -0.064 2.753 2.478", "Zr 2.457 -0.120 2.491", "O 0.768 1.840 4.088", "O 3.304 0.720 4.130", "O 0.718 4.483 3.525", "O 3.258 3.332 3.497", "Hf -0.011 0.151 5.165", "Zr 2.517 2.474 5.155"]}, "run_times": ["r²SCAN+rVV10 relaxation of the unit cell in our DFT code, with starts or steps proposed by the learned potential PET-MAD, and its Berry phases (12 atoms): 55 s on 8 vCPUs (AMD EPYC).", "r²SCAN+rVV10 relaxations and elastic bands of a clean wall in our DFT code, with starts or steps proposed by the learned potential PET-MAD and a rough term for long-range fields (132 atoms): 4,874 s on 16 vCPUs (AMD EPYC).", "r²SCAN+rVV10 single points in our DFT code, with a search for lower electronic states (132 atoms): 860 s on 16 vCPUs (AMD EPYC).", "LDA relaxation of the unit cell in our DFT code, with starts or steps proposed by the learned potential PET-MAD, and its Berry phases (12 atoms): 55 s on 8 vCPUs (AMD EPYC).", "LDA single points in our DFT code, with a search for lower electronic states (132 atoms): 174 s on 16 vCPUs (AMD EPYC).", "HSE06 relaxation of the unit cell in our DFT code, with starts or steps proposed by the learned potential PET-MAD (12 atoms): 60 s on 8 vCPUs (AMD EPYC).", "HSE06 single points in our DFT code, with a search for lower electronic states (132 atoms): 137 s on one H200.", "r²SCAN relaxation of the unit cell in our DFT code, with starts or steps proposed by the learned potential PET-MAD, and its Berry phases (12 atoms): 61 s on 8 vCPUs (AMD EPYC).", "r²SCAN relaxations and elastic bands of a clean wall in our DFT code, with starts or steps proposed by the learned potential PET-MAD and a rough term for long-range fields (132 atoms): 4,486 s on 16 vCPUs (AMD EPYC).", "r²SCAN single points in our DFT code, with a search for lower electronic states (132 atoms): 968 s on 16 vCPUs (AMD EPYC).", "PBEsol relaxation of the unit cell in our DFT code, with starts or steps proposed by the learned potential PET-MAD, and its Berry phases (12 atoms): 62 s on 8 vCPUs (AMD EPYC).", "PBEsol relaxations and elastic bands of a clean wall in our DFT code, with starts or steps proposed by the learned potential PET-MAD and a rough term for long-range fields (132 atoms): 3,272 s on 16 vCPUs (AMD EPYC).", "PBEsol single points in our DFT code, with a search for lower electronic states (132 atoms): 214 s on 16 vCPUs (AMD EPYC)."]}